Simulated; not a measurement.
{"material": "P4/mmm PdHg(101) on Fm-3m ScSb(100)", "family": "joints between two conductors", "design": {"substrate": "ScSb", "film": "PdHg", "fit": 1}, "method": "One abrupt interface between two stoichiometric slabs in vacuum, at 0 K, with the film strained to the substrate. Indices are on the axes of each space group's standard setting. Each crystal was relaxed beforehand in r²SCAN+rVV10 in VASP. The learned potential PET-MAD ranked its faces and endings, and with D3 chose the arrangement, and but for magnetic metals and some other magnets set the film's thinning and inner displacements and each slab's far face, which DFT holds as they are. r²SCAN+rVV10 in our DFT code (PAW, 480 eV, dipole correction) relaxed up to 6 Å on each side of the interface, and the same atoms of each slab alone, for up to three pairs of endings. The values are those of the pair with the highest work of separation less the cost of its two cuts, which is the potential's less what the bare slabs gain in DFT.", "check_against_measurements": {"summary": "The works were compared with published values for 30 pairs. The 6 pairs of solid elements, whose values rest on estimated surface energies, were 0.27 J/m² off (root mean square), but the 24 of a metal on a carbide, nitride or boride, mostly measured as liquid drops and then raised by 28% (the median by which the solid metals' calculated surface energies exceed their liquids' measured surface tensions), were 1.3 J/m² too high on average, and their differences hardly beat predicting none (1.15 against 1.26 J/m²). The work functions of 41 faces, nearly all of elements, were 0.31 eV off, and 0.11 eV too low on average. Works between other compounds, and the distance, are unchecked. About a fifth of the library was added after this comparison: most of its magnets, ordered alloys and semimetals, every crystal of over 24 atoms, and those with Pr, Nd or a noble gas.", "properties": {"work of separation": {"bar": "missed, with an error in a change of 1.18 J/m², against a bar of 0.45 and 1.44 for predicting no change", "least_change_taken_as_resolved": "1.45 J/m²"}, "contact potential": {"bar": "missed, with an error in a change of 0.41 eV, against a bar of 0.30 and 0.82 for predicting no change", "least_change_taken_as_resolved": "0.45 eV"}}}, "warnings": ["Nothing tests how far the two crystals would react in time, or whether this interface could be grown. Other faces, endings or oxygen contents can give very different values."], "substrate": {"formula": "ScSb", "space_group": "Fm-3m", "lattice_lengths_A": [5.872, 5.872, 5.872], "face": "(100)", "cells_in_the_ending": 1, "outer_planes_before_relaxing": "ScSb, ScSb at 2.9 Å", "on_the_relaxed_bare_face": "each element's outermost atom lies at a depth of 0.0 Å for Sb and 0.3 Å for Sc", "bare_work_function_eV": 4.27}, "film": {"formula": "PdHg", "space_group": "P4/mmm", "lattice_lengths_A": [3.03, 3.03, 3.791], "face": "(101)", "cells_in_the_ending": 1, "outer_planes_before_relaxing": "PdHg, PdHg at 2.4 Å", "on_the_relaxed_bare_face": "each element's outermost atom lies at a depth of 0.0 Å for Hg and 0.3 Å for Pd", "note": "The lattice lengths are the unstrained crystal's, and the bare levels the strained film's.", "bare_work_function_eV": 4.74}, "fit": "6 cells of PdHg(101) on 5 of ScSb(100), with [010] along [001], in 86.2 Å² and 100 atoms; the film is strained by +0.8% and −3.1% in the plane and +1.5% along its normal", "values": {"work_of_separation_J_per_m2": 1.52, "shortest_distance_across_A": 2.77, "contact_potential_eV": 0.47}, "standard_errors": {}, "definitions": {"work_of_separation_J_per_m2": "The energy to part the interface into two relaxed slabs, with the film still strained.", "shortest_distance_across_A": "The shortest distance between an atom of the substrate and one of the film.", "contact_potential_eV": "The film's work function less the substrate's, on the bare faces that join."}, "search": ["the learned potential PET-MAD, with D3's dispersion, relaxed 32 placings, and has a work of separation of 1.59 J/m² for this one", "ScSb ends, before relaxing and in one cell of its face, in ScSb, ScSb at 2.9 Å", "PdHg ends, before relaxing and in one cell of its face, in PdHg, PdHg at 2.4 Å", "PdHg's (101) is (111) on the fcc-like axes that are often used for it"], "other_endings": [], "bonding": "shortest distance across 2.77 Å (Pd–Sb, the film's atom first); contacts within 1.17 times their covalent radii and 0.7 Å of both atoms' shortest: Pd–Sb 9.3 per nm² at 2.77–2.84 Å, Hg–Sb 3.5 per nm² at 2.85–2.93 Å, Pd–Sc 9.3 per nm² at 2.91–2.98 Å, Hg–Sc 5.8 per nm² at 2.91–3.34 Å", "structure": {"cell_A": [[4.152, 4.152, 0.0], [-12.456, 8.304, 0.0], [0.0, 0.0, 34.56]], "symbols": "Sc Sb Sc Sb Sc Sb Sc Sb Sc Sb Sc Sb Sc Sb Sc Sb Sc Sb Sc Sb Sc Sb Sc Sb Sc Sb Sc Sb Sc Sb Sc Sb Sc Sb Sc Sb Sc Sb Sc Sb Pd Hg Pd Hg Pd Hg Pd Hg Pd Hg Pd Hg Pd Hg Pd Hg Pd Hg Pd Hg Pd Hg Pd Hg Pd Hg Pd Hg Pd Hg Pd Hg Pd Hg Pd Hg Pd Hg Pd Hg Pd Hg Pd Hg Pd Hg Pd Hg Pd Hg Pd Hg Pd Hg Pd Hg Pd Hg Pd Hg", "substrate_atoms": 40, "positions_from_the_learned_potential_A": [[-6.23, 10.39, 6.92], [-8.3, 8.31, 6.62], [-8.3, 8.31, 9.66], [-6.23, 10.38, 9.75], [-6.21, 10.37, 12.64], [-8.32, 8.32, 12.56], [-8.3, 8.29, 15.39], [-6.22, 10.36, 15.59], [-2.08, 6.24, 6.92], [-4.15, 4.16, 6.62], [-4.15, 4.15, 9.66], [-2.08, 6.23, 9.75], [-2.06, 6.22, 12.7], [-4.16, 4.17, 12.66], [-4.13, 4.12, 15.6], [-2.09, 6.23, 15.8], [-6.23, 6.24, 6.92], [-4.15, 8.31, 6.62], [-4.15, 8.31, 9.66], [-6.23, 6.23, 9.75], [-6.23, 6.24, 12.64], [-4.13, 8.29, 12.56], [-4.16, 8.31, 15.4], [-6.24, 6.24, 15.59], [2.07, 2.08, 6.92], [-0.0, 0.01, 6.62], [0.0, 0.0, 9.66], [2.08, 2.08, 9.75], [2.06, 2.08, 12.71], [-8.29, 12.44, 12.66], [-0.02, 0.02, 15.6], [-10.37, 10.37, 15.81], [-2.08, 2.08, 6.92], [-0.0, 4.16, 6.62], [0.0, 4.15, 9.66], [-2.08, 2.08, 9.75], [-2.07, 2.08, 12.6], [0.01, 4.16, 12.6], [-0.0, 4.15, 15.46], [-2.08, 2.07, 15.46], [-8.61, 10.69, 27.66], [-7.93, 7.94, 27.94], [-7.21, 9.3, 25.39], [-10.0, 10.01, 25.37], [-9.31, 11.4, 23.01], [-8.61, 8.63, 23.01], [-7.9, 9.98, 20.69], [1.81, 2.35, 20.57], [2.74, 3.49, 18.08], [-8.9, 8.91, 18.29], [-5.15, 7.23, 27.66], [-4.47, 4.48, 27.94], [-3.75, 5.84, 25.39], [-6.54, 6.55, 25.37], [-5.85, 7.94, 23.01], [-5.15, 5.17, 23.01], [-4.46, 6.56, 20.69], [-7.19, 7.2, 20.44], [-6.23, 8.31, 17.58], [-5.48, 5.49, 18.31], [-1.69, 3.77, 27.66], [-1.01, 1.02, 27.94], [-0.29, 2.38, 25.39], [-3.08, 3.09, 25.37], [-2.39, 4.48, 23.01], [-1.69, 1.71, 23.01], [-0.99, 3.08, 20.69], [-3.74, 3.75, 20.55], [-2.76, 4.86, 18.09], [-2.08, 2.09, 18.31], [-10.68, 8.62, 27.66], [-5.86, 10.02, 27.94], [-9.29, 7.23, 25.39], [-7.92, 12.09, 25.37], [-11.38, 9.32, 23.01], [-6.54, 10.7, 23.01], [-9.97, 7.91, 20.69], [-0.28, 0.29, 20.55], [0.67, 1.42, 18.08], [-6.97, 11.13, 18.31], [-7.22, 5.16, 27.66], [-2.4, 6.56, 27.94], [-1.67, 7.92, 25.39], [-4.46, 8.63, 25.37], [-7.92, 5.86, 23.01], [-3.08, 7.24, 23.01], [-6.54, 4.47, 20.69], [-5.14, 9.31, 20.45], [-8.31, 6.23, 17.56], [-3.54, 7.7, 18.29], [0.39, 5.85, 27.66], [1.06, 3.1, 27.94], [1.79, 4.46, 25.39], [-1.0, 5.17, 25.37], [-0.31, 6.55, 23.01], [0.38, 3.78, 23.01], [1.09, 5.15, 20.7], [-1.67, 5.84, 20.59], [-0.69, 6.92, 18.09], [-0.0, 4.16, 18.33]], "relaxed_positions_A": [[-6.23, 10.39, 6.92], [-8.3, 8.31, 6.62], [-8.3, 8.31, 9.66], [-6.23, 10.38, 9.75], [-6.23, 10.38, 12.65], [-8.31, 8.31, 12.57], [-8.32, 8.31, 15.43], [-6.22, 10.37, 15.61], [-2.08, 6.24, 6.92], [-4.15, 4.16, 6.62], [-4.15, 4.15, 9.66], [-2.08, 6.23, 9.75], [-2.07, 6.23, 12.69], [-4.16, 4.16, 12.64], [-4.13, 4.14, 15.6], [-2.07, 6.23, 15.76], [-6.23, 6.24, 6.92], [-4.15, 8.31, 6.62], [-4.15, 8.31, 9.66], [-6.23, 6.23, 9.75], [-6.23, 6.23, 12.65], [-4.15, 8.3, 12.58], [-4.15, 8.3, 15.43], [-6.25, 6.24, 15.6], [2.07, 2.08, 6.92], [-0.0, 0.01, 6.62], [0.0, 0.0, 9.66], [2.08, 2.08, 9.75], [2.07, 2.08, 12.69], [-8.3, 12.45, 12.64], [-0.02, 0.02, 15.6], [-10.38, 10.39, 15.77], [-2.08, 2.08, 6.92], [-0.0, 4.16, 6.62], [0.0, 4.15, 9.66], [-2.08, 2.08, 9.75], [-2.07, 2.08, 12.61], [-0.0, 4.15, 12.6], [-0.0, 4.15, 15.47], [-2.08, 2.08, 15.47], [-8.57, 10.65, 27.67], [-7.9, 7.89, 27.94], [-7.17, 9.26, 25.4], [-9.96, 9.97, 25.38], [-9.27, 11.35, 23.01], [-8.58, 8.58, 23.01], [-7.89, 9.98, 20.71], [1.82, 2.35, 20.58], [2.74, 3.49, 18.06], [-8.9, 8.91, 18.32], [-5.11, 7.19, 27.67], [-4.44, 4.43, 27.94], [-3.71, 5.8, 25.4], [-6.5, 6.51, 25.38], [-5.81, 7.89, 23.01], [-5.12, 5.12, 23.01], [-4.46, 6.56, 20.71], [-7.19, 7.2, 20.44], [-6.23, 8.3, 17.54], [-5.49, 5.5, 18.33], [-1.65, 3.73, 27.67], [-0.98, 0.97, 27.94], [-0.25, 2.34, 25.4], [-3.04, 3.05, 25.38], [-2.35, 4.43, 23.01], [-1.66, 1.66, 23.01], [-0.99, 3.06, 20.72], [-3.74, 3.75, 20.55], [-2.76, 4.86, 18.07], [-2.09, 2.1, 18.32], [-10.65, 8.57, 27.67], [-5.82, 9.97, 27.94], [-9.25, 7.18, 25.4], [-7.89, 12.04, 25.38], [-11.34, 9.27, 23.01], [-6.5, 10.66, 23.01], [-9.97, 7.9, 20.72], [-0.27, 0.28, 20.54], [0.66, 1.43, 18.06], [-6.97, 11.14, 18.33], [-7.19, 5.11, 27.67], [-2.36, 6.51, 27.94], [-1.64, 7.87, 25.4], [-4.43, 8.58, 25.38], [-7.88, 5.81, 23.01], [-3.04, 7.2, 23.01], [-6.54, 4.48, 20.72], [-5.14, 9.31, 20.45], [-8.31, 6.23, 17.54], [-3.53, 7.7, 18.33], [0.43, 5.8, 27.67], [1.1, 3.05, 27.94], [1.82, 4.41, 25.4], [-0.97, 5.12, 25.38], [-0.27, 6.51, 23.01], [0.42, 3.74, 23.01], [1.11, 5.16, 20.72], [-1.67, 5.84, 20.59], [-0.7, 6.93, 18.07], [-0.01, 4.17, 18.38]], "largest_force_eV_per_A": 0.027}, "run_times": ["structure search with the learned potential PET-MAD and D3 (100 atoms): 134 s on 16 vCPUs (AMD EPYC).", "r²SCAN+rVV10 relaxation of a slab in our DFT code, 3 runs (40 to 100 atoms): 41 to 276 s each on 16 vCPUs (AMD EPYC).", "r²SCAN+rVV10 single point of a slab in our DFT code, 3 runs (40 to 100 atoms): 20 to 200 s each on 16 vCPUs (AMD EPYC)."]}